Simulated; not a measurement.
{"formula": "KMnAlO4", "space_group": "P2/m", "property": "Bader charges", "method": {"name": "r²SCAN+U (U = 1.7 eV on Mn), with Bader's analysis of the density", "program": "our DFT code", "known_error": "In our tests on over 100 crystals, our DFT code's and VASP's mean charges of an element differed by 0.01 e in the median, and by about 0.3 e at most, in perchlorates, where our DFT code's match a calculation with all the electrons."}, "notes": ["Sites are numbered by element in the order of the structure's list, and are given only where an element's atoms differ by 0.05 e or more.", "A Bader charge is not an oxidation state: in a salt it's usually smaller, and in an alloy it also counts how the atoms share the space.", "Our own script averages the atoms' charges, and gives any maximum of the density on a bond between two like atoms of a non-metal or metalloid to those atoms.", "The remaining notes are on the crystal's structure and ground state.", "In our tests on oxides, the gap in r²SCAN with a U missed measured ones by 0.5 eV on average, and was about as often too wide as too narrow.", "r²SCAN+U can choose the wrong magnetic order, or give one to a crystal that really has none."], "structure": {"cell": {"a": 4.893, "b": 2.883, "c": 6.483, "beta": 105.81}, "sites": [["K", "1a", 0, 0, 0], ["Mn", "1f", 0, 0.5, 0.5], ["Al", "1g", 0.5, 0, 0.5], ["O", "2m", 0.2213, 0, 0.6571], ["O", "2n", 0.2774, 0.5, 0.3445]], "relaxed_in": "r²SCAN+U (U = 1.7 eV on Mn)", "starting_structure": "a calculated one, made by putting other elements into a structure from the Materials Project or the Crystallography Open Database and relaxing it with the learned potential PET-OMat"}, "values": {"mean_charges_e": {"K": 0.87, "Mn": 1.98, "Al": 2.58, "O": -1.36}, "charges_of_unlike_sites_e": {"O1": -1.26, "O2": -1.46}, "mean_basin_volumes_Å3": {"K": 18.3, "Mn": 6.7, "Al": 3.2, "O": 14.0}}, "ground_state": {"method": "r²SCAN+U", "program": "our DFT code", "energy_above_hull_meV_per_atom": 10, "magnetic_order": "antiferromagnetic"}, "notes_on_the_results": {"notes": ["The basins leave out 4% of the cell, where the density is under 0.001 electrons per bohr³.", "The remaining notes are on the crystal's structure and ground state.", "The crystal's relaxation began in space group P-1 with 7 atoms in the primitive cell, and ended within 0.03 Å of the higher symmetry of space group P2/m."]}, "run_times": {"this_property": ["Our DFT code, r²SCAN+U single point with Bader charges (14 atoms, 216 k-points, spin-polarised): 43 s on 16 vCPUs (Intel Xeon)."]}}